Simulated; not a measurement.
{"series": "Capture at the levels of La_Zr–Si_Hf in Hf₀.₅Zr₀.₅O₂ in hafnia's polar orthorhombic form, with Hf and Zr in alternate (001) planes", "what_changes": "the charge", "about": "These values are gathered from the members' own records, and the series may have further members that aren't given here. A pair of members is compared in the methods that have both. The methods disagree on it if two put it in opposite orders, each by more than any stated margin, and it's otherwise too close to tell if one is within that margin. Signs are counted likewise. A percentage is null where the mean size is within the margin. Agreement between methods doesn't show that they're right.", "quantities": [{"quantity": "the level above the valence band, in eV", "methods_and_checks": ["DFT, in supercells of 120 to 224 sites, with the screened hybrid HSE06, r²SCAN with 1/ε∞ of exact exchange (DD-r²SCAN), the middle-range hybrid HISS and plain r²SCAN. Each has its own band edges and its own curves, along the line between the two charges' minima. A small v is a vacancy. HSE06's levels passed their lab check, missing 55 measured ones, mostly in Si, Ge and GaN, by 0.13 eV on average (10% of the gap), while HISS's and r²SCAN's failed it. HSE06's differences within a host missed by 0.14 eV, nearly their own mean size, its only three in oxides were about 0.4 eV too shallow, and no gate oxide or silicon nitride was checked."], "members": [{"member": "(+2/+1)", "note": "Its own record has further notes. It's outside the gap in r²SCAN. The search for starts, in HSE06 or r²SCAN, met a state well under its own lowest La_Zr–Si_Hf(+2), at this charge or another, in which the host had rearranged further or another defect had formed. That state wasn't taken as a start. The search for starts, in HSE06 or r²SCAN, met a state well under its own lowest La_Zr–Si_Hf(+1), at this charge or another, in which the host had rearranged further or another defect had formed. That state wasn't taken as a start.", "HSE06": 0.44, "DD-r²SCAN": 0.85, "HISS": 0.94, "r²SCAN": -0.15}, {"member": "(+1/0)", "note": "Its own record has further notes. The search for starts, in HSE06 or r²SCAN, met a state well under its own lowest La_Zr–Si_Hf(+1), at this charge or another, in which the host had rearranged further or another defect had formed. That state wasn't taken as a start. The search for starts, in HSE06 or r²SCAN, met a state well under its own lowest La_Zr–Si_Hf(0), at this charge or another, in which the host had rearranged further or another defect had formed. That state wasn't taken as a start.", "HSE06": 0.91, "DD-r²SCAN": 1.25, "HISS": 1.3, "r²SCAN": 0.33}, {"member": "(0/-1)", "note": "Its own record has further notes. The search for starts, in HSE06 or r²SCAN, met a state well under its own lowest La_Zr–Si_Hf(0), at this charge or another, in which the host had rearranged further or another defect had formed. That state wasn't taken as a start.", "HSE06": 0.96, "DD-r²SCAN": 1.31, "HISS": 1.4, "r²SCAN": 0.32}], "agreement": {"margin": 0.03, "all methods": {"on_each_member's_sign": {"agree": 2}, "on_each_pair's_order": {"agree": 2, "disagree": 0}}, "DD-r²SCAN against HSE06": {"on_each_member's_sign": {"agree": 3, "disagree": 0}, "on_each_pair's_order": {"agree": 3, "disagree": 0}, "mean_difference": 0.367, "mean_absolute_difference_as_percent_of_the_mean_size": 47.6, "mean_absolute_difference_in_changes_between_members_as_percent_of_their_mean_size": 13.5}, "HISS against HSE06": {"on_each_member's_sign": {"agree": 3, "disagree": 0}, "on_each_pair's_order": {"agree": 3, "disagree": 0}, "mean_difference": 0.443, "mean_absolute_difference_as_percent_of_the_mean_size": 57.6, "mean_absolute_difference_in_changes_between_members_as_percent_of_their_mean_size": 21.2}, "r²SCAN against HSE06": {"on_each_member's_sign": {"agree": 2}, "on_each_pair's_order": {"agree": 2, "disagree": 0}, "mean_difference": -0.603, "mean_absolute_difference_as_percent_of_the_mean_size": 78.4, "mean_absolute_difference_in_changes_between_members_as_percent_of_their_mean_size": 11.5}}}, {"quantity": "the mean of the two charges' relaxation energies, in eV", "methods_and_checks": ["DFT, in supercells of 120 to 224 sites, with the screened hybrid HSE06, r²SCAN with 1/ε∞ of exact exchange (DD-r²SCAN), the middle-range hybrid HISS and plain r²SCAN. Each has its own band edges and its own curves, along the line between the two charges' minima. A small v is a vacancy. These missed their lab check: 20 in HSE06, mostly in GaN, were too large by 0.17 eV on average (53% of their mean), as an offset and not a factor, though changes within a host were good to 28%."], "members": [{"member": "(+2/+1)", "note": "Its own record has further notes. HSE06's and r²SCAN's rest on an extended curve.", "HSE06": 1.12, "DD-r²SCAN": 1.11, "HISS": 1.21, "r²SCAN": 0.66}, {"member": "(+1/0)", "note": "Its own record has further notes. HSE06's, DD-r²SCAN's, HISS's and r²SCAN's rest on an extended curve.", "HSE06": 1.47, "DD-r²SCAN": 1.54, "HISS": 1.75, "r²SCAN": 1.09}, {"member": "(0/-1)", "note": "Its own record has further notes. HSE06's and r²SCAN's rest on an extended curve.", "HSE06": 1.5, "DD-r²SCAN": 1.54, "HISS": 1.68}]}, {"quantity": "the classical barrier to capturing a hole, in eV, where the level is in the gap and the curves give one under 2.5", "methods_and_checks": ["DFT, in supercells of 120 to 224 sites, with the screened hybrid HSE06, r²SCAN with 1/ε∞ of exact exchange (DD-r²SCAN), the middle-range hybrid HISS and plain r²SCAN. Each has its own band edges and its own curves, along the line between the two charges' minima. A small v is a vacancy. These missed their lab check: half of 16 in HSE06 were 0.12 to 2.3 eV where the measured activation energy is under 0.09, so a high one doesn't show that the real capture is slow."], "members": [{"member": "(+2/+1)", "note": "Its own record has further notes. HSE06's rests on an extended curve.", "HSE06": 0.09, "DD-r²SCAN": 0.01, "HISS": 0.01}, {"member": "(+1/0)", "note": "Its own record has further notes. HSE06's, DD-r²SCAN's, HISS's and r²SCAN's rest on an extended curve.", "HSE06": 0.03, "DD-r²SCAN": 0.0, "HISS": 0.01}, {"member": "(0/-1)", "note": "Its own record has further notes. HSE06's, DD-r²SCAN's and r²SCAN's rest on an extended curve.", "HSE06": 0.02, "DD-r²SCAN": 0.01, "HISS": 0.0}]}]}